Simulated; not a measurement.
{"formula": "KMnCrCl5", "space_group": "C2/c", "property": "magnetic ground state among collinear orders", "method": {"name": "r²SCAN+U+rVV10 (U = 1.7 eV on Mn and 1 eV on Cr)", "program": "dft", "known_error": "On oxides and halides with a U in our tests, it told rightly whether a magnet has a net moment or is an antiferromagnet in 158 of 184, missed measured ordered moments by 0.3 μB on average, and gave an order to 10 of 11 that really have none. Its competing phases and elements may have used any of our builds. Put on one zero, their energies agreed within 0.13 meV per atom in nine of ten, but about one magnetic run in fifty ended in another state."}, "notes": ["The moments are spins alone, and a site's is that within a sphere whose radius is about 0.4 of its atom's shortest bond.", "A label such as Cl2 counts that element's sites, in the structure's order.", "In our tests on five chlorides and bromides, the gap in r²SCAN with a U was up to 1.5 eV too narrow."], "caution": "Some of these results are doubtful; see the notes after them.", "structure": {"cell": {"a": 8.673, "b": 11.438, "c": 8.819, "beta": 109.06}, "sites": [["K", "4e", 0, 0.3568, 0.25], ["Mn", "4e", 0, 0.6933, 0.25], ["Cr", "4a", 0, 0, 0], ["Cl", "4e", 0, 0.0792, 0.25], ["Cl", "8f", 0.1288, 0.1832, 0.6104], ["Cl", "8f", 0.1772, 0.4204, 0.9567]], "relaxed_in": "r²SCAN+U+rVV10 (U = 1.7 eV on Mn and 1 eV on Cr)", "starting_structure": "a calculated one from the Alexandria database"}, "values": {"magnetic_order": "ferrimagnetic", "kind_of_order_is_decided_in_this_method": true, "net_moment_μB_per_formula_unit": 1.0, "magnetisation_T": 0.056, "site_moments_μB": {"Mn": 4.31, "Cr": -3.43, "Cl2": 0.04}, "list_of_orders": [{"order": "the ground state's order (spins opposed in all of the Cr–Mn pairs at 4.14 Å, none of the Cr–Cr pairs at 4.41 Å and all of the Cr–Mn pairs at 4.72 Å)", "energy_meV_per_magnetic_atom": -14.2}, {"order": "spins opposed in none of the Cr–Mn pairs at 4.14 Å, none of the Cr–Cr pairs at 4.41 Å and all of the Cr–Mn pairs at 4.72 Å", "energy_meV_per_magnetic_atom": -11.1}, {"order": "spins opposed in half of the Cr–Mn pairs at 4.14 Å, all of the Cr–Cr pairs at 4.41 Å and all of the Cr–Mn pairs at 4.72 Å", "energy_meV_per_magnetic_atom": -10.0}, {"order": "parallel spins", "energy_meV_per_magnetic_atom": 0}]}, "ground_state": {"method": "r²SCAN+U+rVV10", "program": "dft", "energy_above_hull_meV_per_atom": 50}, "notes_on_the_results": {"notes": ["By their coarse meshes of k-points, the list's energies can be several meV off.", "Spins are opposed in all of the Cr–Mn pairs at 4.14 Å and in none of the Cr–Cr pairs at 4.41 Å.", "This is the lowest state found from 11 collinear starts. The list's distances and energies, per Mn or Cr atom, are from rougher runs with fewer k-points, on the structure relaxed from parallel spins. With the full k-points, and relaxed only where that promised a gain, this state lies 14.3 meV per Mn or Cr atom below parallel spins. Relaxing this order promised next to no gain, so its structure is the one to which the parallel start relaxed. The list leaves out further states, from −7.4 up.", "The electrons with a U may settle in several states, and this is the lowest that a search found in this cell."]}}